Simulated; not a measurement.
{"material": "amorphous Zr₄₉Sc₃₂Hf₁₉ oxynitride with 9% N", "family": "amorphous high-κ oxides", "design": {"base": "Zr", "second": "Sc", "second_percent": 32, "third": "Hf", "third_percent": 19, "fourth": null, "fourth_percent": 0, "nitrogen": 9}, "nominal_atomic_percent": {"Hf": 6.88, "N": 5.74, "O": 58.04, "Sc": 11.59, "Zr": 17.75}, "method": "One cell of this glass, which learned potentials quenched from the melt and DFT then relaxed. One cell's values scatter about the glass's. Springs kept the hot anions from pairing. So fast a quench leaves more disorder than a real glass has, and the composition may really crystallise or unmix. VASP then calculated the cells in r²SCAN+rVV10 at one k-point, without spin. A cell counts as relaxed if no force is over 0.15 eV/Å. A learned potential proposes how the ions follow a strain or a field, and directions in which it slides are pinned. That can leave one cell's modulus a fifth too high. The moduli are Voigt's averages, an upper bound. Neighbours are counted within 1.32 times the cation's usual distance to its three nearest anions, and their means are over the cations. The mean bond length averages each kind of bond's median. The formation energy is from the elements' crystals and molecules, whose runs had their own cutoff and k-meshes, with no correction. The electrons' responses are plain r²SCAN's. The spectrum is of independent electrons on a finer mesh, with the empty bands raised by HSE06's shift. Tauc's line is fitted where α is 30,000 to 200,000 per cm, and no gap is given where it ends well below the cells' lowest transitions. The index is at 633 nm, from ε∞ in a finite field, with that spectrum's dispersion.", "check_against_measurements": {"summary": "Against measurements on dense films and bulk glasses of oxides and oxynitrides, this method's mean error, and its root-mean-square error in a change, were: density 1% low and 5% (45 cases); Young's modulus 18% low and 21% (29 cases); index 1% high and 3% (34 cases); dielectric constant κ 3% low and 37% (76 cases); Tauc gap 13% low and 23% (31 cases, and 1 with no value). Over amorphous materials of all sorts, they were 1% high and 2% for 50 bond lengths, and 1% high and 13% for 53 coordination numbers. No formation energy or thermal conductivity was compared.", "properties": {"density": {"bar": "met", "least_change_taken_as_resolved": "12%"}, "Young's modulus": {"bar": "missed, with an error in a change of 21% (23% among films), against a bar of 11% and 64% for predicting no change", "least_change_taken_as_resolved": "26%"}, "refractive index": {"bar": "missed, with an error in a change of 4.1% among films, against a bar of 3.5% and 19% for predicting no change", "least_change_taken_as_resolved": "7%"}, "dielectric constant κ": {"bar": "missed, with an error in a change of 37% (45% among films), against a bar of 15% and 90% for predicting no change", "least_change_taken_as_resolved": "57%"}, "Tauc gap": {"bar": "missed, with an error in a change of 23%, against a bar of 9% and 39% for predicting no change", "least_change_taken_as_resolved": "26%"}, "mean bond length": {"bar": "missed, with an error in a change of 2.7% among films, against a bar of 2% and 22% for predicting no change", "least_change_taken_as_resolved": "4%"}, "mean coordination number": {"bar": "missed, with an error in a change of 13% (15% among films), against a bar of 10% and 69% for predicting no change", "least_change_taken_as_resolved": "17%"}}}, "known_limit": "In the comparison with measurements, five of nine films with much La or Zr had a calculated κ of 1.6 to 1.8 times the measured one, though two of LaLuO₃ had a third too little. So a rise in κ that comes from adding either may not be real.", "atoms_in_the_cell": {"Hf": 7, "N": 6, "O": 59, "Sc": 12, "Zr": 18}, "density_g_per_cm3": 5.769, "youngs_modulus_gpa": 155.842, "mean_coordination": 6.135, "mean_bond_length_angstrom": 2.123, "formation_energy_ev_per_atom": -3.533, "bulk_modulus_gpa": 134.283, "shear_modulus_gpa": 59.637, "failures": [], "structure_from_the_learned_potential": {"cubic_cell_side_angstrom": 10.873, "positions_angstrom": {"Hf": [[2.124, 9.068, 4.524], [9.411, 2.243, 6.923], [4.216, 1.32, 4.922], [7.573, 1.117, 3.722], [1.09, 1.606, 10.003], [5.931, 5.721, 8.311], [3.083, 6.907, 2.43]], "N": [[0.413, 9.968, 5.129], [10.828, 1.769, 5.493], [4.927, 6.566, 6.612], [2.493, 7.88, 6.294], [4.947, 9.754, 0.301], [6.688, 5.48, 3.633]], "O": [[4.55, 5.427, 9.898], [4.868, 3.744, 1.439], [7.94, 5.662, 0.634], [7.055, 5.042, 6.546], [9.882, 10.284, 1.875], [3.067, 8.906, 8.933], [2.087, 2.56, 0.72], [10.291, 2.46, 10.837], [3.844, 5.749, 3.874], [1.382, 7.462, 3.405], [7.07, 0.115, 1.981], [10.323, 5.336, 10.18], [10.106, 7.697, 1.456], [10.801, 8.395, 9.87], [7.582, 8.209, 0.773], [10.643, 10.862, 10.51], [2.503, 2.046, 6.001], [8.184, 7.485, 6.175], [2.116, 6.425, 9.178], [3.799, 8.627, 3.361], [7.881, 5.942, 8.828], [1.253, 5.048, 4.399], [7.983, 10.833, 10.112], [3.191, 2.61, 3.568], [5.437, 7.667, 9.082], [1.507, 10.294, 2.663], [2.326, 4.471, 6.912], [5.495, 10.191, 8.514], [2.185, 0.101, 0.16], [6.118, 0.532, 5.006], [8.691, 10.295, 4.217], [4.523, 1.829, 10.438], [0.256, 9.613, 7.603], [2.067, 3.424, 9.259], [3.104, 10.55, 5.56], [7.522, 1.815, 7.621], [10.793, 6.567, 7.545], [9.167, 1.788, 2.711], [5.15, 3.831, 8.069], [4.861, 3.301, 5.29], [6.705, 8.211, 3.276], [10.653, 1.216, 8.204], [9.448, 5.261, 4.962], [7.709, 2.617, 0.48], [2.636, 5.528, 0.995], [2.301, 8.132, 0.797], [8.081, 2.617, 5.237], [4.888, 1.437, 6.986], [2.453, 0.989, 8.447], [8.584, 10.394, 7.056], [5.925, 9.04, 6.098], [4.806, 7.136, 1.274], [9.993, 3.983, 7.573], [9.526, 7.821, 3.996], [8.34, 8.471, 9.078], [6.516, 2.685, 3.051], [0.885, 1.955, 2.995], [9.74, 4.684, 2.433], [4.362, 0.515, 2.842]], "Sc": [[10.636, 0.416, 3.649], [5.035, 4.124, 3.464], [9.243, 4.115, 0.557], [5.946, 2.036, 1.122], [6.608, 6.532, 1.851], [8.961, 5.744, 6.973], [8.249, 4.125, 3.808], [9.467, 9.098, 5.686], [5.257, 9.578, 2.344], [0.739, 4.932, 8.559], [3.019, 5.918, 5.722], [6.362, 3.138, 6.575]], "Zr": [[9.007, 1.036, 0.727], [3.392, 2.88, 7.685], [4.413, 8.45, 7.232], [9.071, 6.94, 10.328], [1.301, 7.929, 8.065], [6.542, 6.97, 5.204], [2.513, 1.134, 2.091], [3.914, 10.863, 9.824], [6.627, 9.243, 10.111], [3.449, 3.998, 0.083], [8.609, 8.851, 2.556], [1.15, 0.433, 6.581], [6.57, 0.054, 6.96], [1.377, 3.077, 4.59], [3.653, 7.273, 10.317], [10.6, 6.133, 3.533], [9.612, 10.028, 8.907], [0.607, 9.206, 0.836]]}}, "structure_relaxed_by_dft": {"cubic_cell_side_angstrom": 10.867, "positions_angstrom": {"Hf": [[2.145, 9.065, 4.508], [9.387, 2.226, 6.943], [4.23, 1.287, 4.91], [7.585, 1.104, 3.751], [1.079, 1.618, 10.002], [5.924, 5.739, 8.311], [3.086, 6.902, 2.416]], "N": [[0.453, 10.003, 5.108], [10.826, 1.787, 5.511], [4.907, 6.584, 6.608], [2.459, 7.859, 6.277], [4.968, 9.805, 0.304], [6.699, 5.444, 3.628]], "O": [[4.573, 5.423, 9.902], [4.869, 3.737, 1.443], [7.934, 5.669, 0.621], [7.035, 5.068, 6.538], [9.896, 10.303, 1.898], [3.045, 8.905, 8.913], [2.066, 2.581, 0.712], [10.261, 2.458, 10.808], [3.853, 5.751, 3.865], [1.389, 7.474, 3.388], [7.113, 0.075, 2.017], [10.321, 5.344, 10.174], [10.08, 7.714, 1.442], [10.818, 8.41, 9.861], [7.557, 8.219, 0.792], [10.636, 10.865, 10.519], [2.514, 1.971, 5.967], [8.192, 7.493, 6.173], [2.122, 6.391, 9.136], [3.811, 8.614, 3.345], [7.876, 5.943, 8.827], [1.262, 5.056, 4.351], [7.974, 10.825, 10.113], [3.211, 2.594, 3.562], [5.425, 7.665, 9.078], [1.537, 10.291, 2.654], [2.271, 4.401, 6.817], [5.475, 10.178, 8.518], [2.174, 0.11, 0.154], [6.135, 0.551, 5.039], [8.715, 10.307, 4.25], [4.483, 1.841, 10.447], [0.162, 9.543, 7.518], [2.063, 3.423, 9.226], [3.187, 10.472, 5.601], [7.49, 1.849, 7.641], [10.772, 6.55, 7.546], [9.153, 1.838, 2.73], [5.12, 3.854, 8.047], [4.813, 3.297, 5.323], [6.725, 8.181, 3.296], [10.642, 1.181, 8.21], [9.44, 5.249, 4.952], [7.684, 2.608, 0.516], [2.67, 5.545, 0.953], [2.309, 8.133, 0.786], [8.088, 2.609, 5.249], [4.882, 1.431, 7.0], [2.436, 0.982, 8.439], [8.582, 10.441, 7.06], [5.935, 9.053, 6.095], [4.814, 7.173, 1.267], [9.958, 3.968, 7.594], [9.558, 7.848, 4.009], [8.338, 8.468, 9.072], [6.456, 2.63, 3.083], [0.908, 1.965, 3.003], [9.73, 4.695, 2.409], [4.379, 0.497, 2.838]], "Sc": [[10.641, 0.446, 3.656], [5.015, 4.103, 3.47], [9.223, 4.114, 0.536], [5.917, 2.005, 1.149], [6.605, 6.52, 1.844], [8.948, 5.742, 6.969], [8.277, 4.089, 3.783], [9.497, 9.101, 5.722], [5.276, 9.54, 2.335], [0.716, 4.915, 8.559], [3.027, 5.906, 5.72], [6.354, 3.156, 6.565]], "Zr": [[8.991, 1.028, 0.739], [3.392, 2.864, 7.638], [4.38, 8.487, 7.186], [9.08, 6.957, 10.332], [1.283, 7.92, 8.062], [6.543, 6.954, 5.198], [2.526, 1.145, 2.085], [3.896, 10.853, 9.809], [6.618, 9.219, 10.102], [3.465, 3.976, 0.057], [8.609, 8.871, 2.576], [1.142, 0.428, 6.596], [6.563, 0.064, 6.985], [1.393, 3.088, 4.617], [3.635, 7.245, 10.297], [10.591, 6.137, 3.525], [9.614, 10.031, 8.917], [0.626, 9.222, 0.857]]}}, "run_times": ["melt and quench on the learned potential PET-MAD-S 1.6 (with VASP's single points, to correct its pressure), 6 runs (100 to 102 atoms): 6,323 to 13,304 s each on 4 vCPUs (AMD EPYC).", "r²SCAN+rVV10 relaxation in VASP, 6 runs (100 to 102 atoms): 219 to 1,460 s each on 16 vCPUs (AMD EPYC).", "r²SCAN response to a field in VASP, 4 runs (100 to 102 atoms): 2,042 to 2,421 s each on 16 vCPUs (AMD EPYC).", "r²SCAN+rVV10 force constants in VASP, 4 runs (100 to 102 atoms): 340 to 833 s each on 16 vCPUs (AMD EPYC, Intel Xeon).", "r²SCAN+rVV10 elastic constants in VASP, 6 runs (100 to 102 atoms): 847 to 1,505 s each on 16 vCPUs (AMD EPYC, Intel Xeon).", "HSE06 levels in VASP, 4 runs (100 to 102 atoms): 127 to 311 s each on 16 vCPUs (AMD EPYC, Intel Xeon).", "r²SCAN optical spectrum in VASP, 4 runs (100 to 102 atoms): 420 to 860 s each on 16 vCPUs (AMD EPYC, Intel Xeon)."]}